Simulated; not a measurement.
{"formula": "Rb4PbO4", "space_group": "P-1", "property": "lattice thermal conductivity", "of": {"temperature_K": 600}, "method": {"name": "the phonons' Boltzmann equation with three-phonon, four-phonon and isotope scattering, and wave-like tunnelling between branches, on forces from r²SCAN", "program": "The DFT code, phono3py 4.13 and FourPhonon 1.3, with our own scripts for the force constants", "known_error": "In our tests near 300 K, some in PBEsol, crystals that were too anharmonic for this method or had imaginary modes came out at 0.3 to 4 times the measured value."}, "notes": ["The crystal is taken as perfectly ordered, and any mixing of its elements on one kind of site, as in a solid solution, would usually lower the conductivity, and greatly if their masses differ widely.", "An element's sites are numbered in the order in which the structure lists them.", "Wavevectors q are in the reciprocal axes of the conventional cell.", "The vibrations are calculated without spin–orbit coupling, which can shift them with such heavy atoms.", "The remaining notes are on the crystal's structure and ground state.", "The gap in r²SCAN is typically 20 to 30% too narrow, by our tests."], "caution": "Some of these results are doubtful; see the notes after them.", "structure": {"cell": {"a": 6.861, "b": 6.887, "c": 10.253, "alpha": 71.52, "beta": 78.94, "gamma": 66.95}, "sites": [["Rb", "2i", 0.2168, 0.4636, 0.1191], ["Rb", "2i", 0.2407, 0.2627, 0.5303], ["Rb", "2i", 0.2513, 0.9164, 0.3333], ["Rb", "2i", 0.2774, 0.0077, 0.9407], ["Pb", "2i", 0.2789, 0.6544, 0.7466], ["O", "2i", 0.0319, 0.8008, 0.8794], ["O", "2i", 0.121, 0.6645, 0.5893], ["O", "2i", 0.4648, 0.3413, 0.8545], ["O", "2i", 0.4707, 0.8457, 0.6899]], "relaxed_in": "r²SCAN", "starting_structure": "a calculated one from the Materials Cloud three-dimensional crystals database, as copied in the data set Massive Atomic Diversity"}, "values": {"conductivity_W_per_m_K": null}, "ground_state": {"method": "r²SCAN", "program": "dft", "energy_above_hull_meV_per_atom": 0, "magnetic_order": "none"}, "notes_on_the_results": {"notes": ["The conductivity isn't settled, since in displacements as large as thermal motion's at 600 K the cubic forces are 34.7% of the harmonic ones, and we trust force constants of the lattice at rest only up to 30%. The fitted force constants give no imaginary phonon.", "Its phonons' widths are on average 17.8% of their frequencies, counting none as over 100%, where we trust this perturbation theory only up to 8%. Without four-phonon scattering, whose calculated rates are unsure once they are so high, the mean width would be 11.7%. The solution itself came to 0.56 W/(m K), as a mean over directions. That and the figures below may be far off, and count as no values. In our tests, crystals that were too anharmonic mostly came out at 0.4 to 0.9 times their measured conductivities, but CuI at 4 times. The force constants were fitted to the forces in 142 randomly displaced supercells, with Born charges found by perturbation theory with r²SCAN.", "By direction, the solution came to 0.61 W/(m K) along a, 0.52 along b and 0.55 along c, and its principal values are 0.51, 0.52 and 0.65. The lowest lies 29° from the normal to a and b.", "The heat capacity is 1.72 MJ/(m³ K). In displacements as large as classical thermal motion's, the cubic forces are 35% of the harmonic ones. The strongest bonds set that figure, which says little of a loosely held atom. Over all the modes, most of which carry little heat, the phonons' widths are on average 17.8% of their frequencies, and would be 11.7% without four-phonon scattering. Four-phonon collisions make 24% of the scattering of those that carry the heat.", "Half of the heat is carried by phonons below 25 cm⁻¹, and nine tenths below 89, in a spectrum that reaches 563 and whose widest gap runs from 298 to 487. Half is carried by free paths of over 5.9 nm, in modes that hold 0.64% of the heat capacity. Half is carried by phonons that are faster than 1.5 km/s, and half by those that live longer than 3.4 ps. These medians follow whichever modes still carry the heat, so more scattering can raise them.", "By frequency, in steps of 25 cm⁻¹ from zero, the shares of the heat are 50, 29, 8, 6, 2, 0, 0, 0 and 1%, with 5% above 225. By branch, counted from the lowest at each wavevector, the first 6 carry 26, 29, 20, 2, 1 and 1%, and the other 48 together 21%.", "These are the 8 modes with the largest shares of the heat on this mesh of 405 wavevectors, each with its number of equivalent wavevectors, its frequency, speed and lifetime, and their joint share: branch 3 at q = (1/9, 0, 0), ×2, 19 cm⁻¹, 3.3 km/s, 9.4 ps, 3.4%; branch 2 at q = (1/9, 1/9, 0), ×2, 11 cm⁻¹, 1.7 km/s, 28 ps, 2.6%; branch 3 at q = (0, 0, 1/5), ×2, 20 cm⁻¹, 2.9 km/s, 7.4 ps, 2.5%; branch 3 at q = (0, 1/9, 0), ×2, 19 cm⁻¹, 3.0 km/s, 7.2 ps, 2.2%; branch 2 at q = (0, 1/9, 0), ×2, 11 cm⁻¹, 1.8 km/s, 20 ps, 2.0%; branch 1 at q = (1/9, 1/9, 0), ×2, 10 cm⁻¹, 1.6 km/s, 19 ps, 1.7%; branch 1 at q = (0, 0, 1/5), ×2, 9 cm⁻¹, 1.7 km/s, 14 ps, 1.6%; branch 1 at q = (1/9, 0, 0), ×2, 9 cm⁻¹, 1.6 km/s, 18 ps, 1.5%. The modes nearest Γ also stand for the longer waves that the mesh misses, so their shares, and those of the lowest frequencies, depend on the mesh. The four-phonon rates are sampled at random, so the lifetime and share of a mode that is scattered mostly that way can be far off.", "It would be 16% higher without four-phonon scattering, the same with one isotope of each element, and the same by relaxation times, which treat every collision as resisting the flow. Tunnelling between modes gives 57% of it, or 0.32 W/(m K), which is left out of the shares of the heat above. Our own correction for the longest sound waves, which phono3py's mesh samples poorly, gives 7% of the conductivity. In grains of 100 nm, whose walls scatter every phonon, it is 0.53 W/(m K), or 95% as much. That includes 0.32 W/(m K) of tunnelling, which was calculated again with the walls' scattering added to the modes' widths. Of the heat in those grains, tunnelling aside, half is carried below 27 cm⁻¹ and nine tenths below 94, and the lowest three branches carry 72%. With tunnelling, the conductivity within such a grain is 0.58 W/(m K) along a, 0.49 along b and 0.53 along c. Tunnelling isn't calculated again for the mean values without four-phonon scattering and with one isotope of each element, but is held at 0.32 W/(m K).", "By the fitted force constants, the lowest optical mode at Γ is 40 cm⁻¹, with 82% of its kinetic energy on Rb (45% on Rb3 and 31% on Rb2) and 12% on O; and the lowest mode of the waves that double the cell, at q = (0, 0, 1/2), is 22 cm⁻¹, moving the atoms mostly along b, with 61% of its kinetic energy on Rb (24% on Rb1 and 21% on Rb4), 28% on Pb and 10% on O. Under 40 cm⁻¹ the fit can be off by tens of cm⁻¹, and can hide a weak instability. A mode can be low because its atoms are heavy, so these shares needn't show which atom is held most loosely.", "At 600 K its phonons are strongly damped. Heat then also shifts their frequencies, which is left out, and can change the value by a third or more.", "A separate calculation of its harmonic spectrum, by frozen waves, found no imaginary mode at its own wavevectors."]}, "run_times": {"this_property": ["Drawing of randomly displaced supercells: 2 s on 4 vCPUs (AMD EPYC).", "r²SCAN single point, 142 runs: from 4 s (54 atoms, 4 k-points) to 50 s (90 atoms, 6 k-points) on 16 vCPUs, summing to 30 min.", "r²SCAN single point, 4 runs (54 atoms, 2 k-points): 10 to 12 s each on 4 vCPUs (AMD EPYC), summing to 43 s.", "r²SCAN DFPT permittivity and Born charges with their ground state (18 atoms, 40 k-points, further k-points of its own for the field's response): 38 s on 16 vCPUs (AMD EPYC).", "phono3py and FourPhonon, phonon Boltzmann transport with three-phonon scattering and randomly sampled four-phonon processes, after a fit of force constants to given forces (18 atoms, 405 three-phonon q-points): 11 min on 16 vCPUs (AMD EPYC).", "Together these used 11 vCPU-hours."]}}